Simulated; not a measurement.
{"material": "Zn(0001) on V-ended SrVO₃(001) (cubic perovskite structure)", "family": "metal films on metallic oxides", "design": {"metal": "Zn(0001)", "substrate": "SrVO3(001):V"}, "interface": "Zn(0001) on V-ended SrVO₃(001) (cubic perovskite structure)", "metal_structure": "hcp", "model": "A clean film on a clean face, at 0 K. It is strained to a common cell with at least six of its atoms to a layer, and never to a smaller one or a multiple of that, even where the two lattices match, so it usually meets the face at many different sites. The work of adhesion is the work to part them, or twice the metal's surface energy if that is less. The contact angle follows from it by the Young–Dupré equation.", "method": "r²SCAN+rVV10 with PAW at 450 eV, in the DFT code. The learned potential PET-MAD searched for the face's reconstruction and the film's placing, and DFT relaxed the lowest that it found, with the ceramic's lower half held and the film's outer layers rigid. There is no dipole correction. Each material's crystal and surface energy, and an insulator's band edges, were calculated once beforehand, and aren't among this design's timed runs.", "check_against_measurements": {"summary": "No measurement of wetting was found for these crystals, so the values are unchecked. On insulating oxides and halides, the same method's changes were 0.73 J/m² off, against 0.84 for predicting none.", "properties": {}}, "warnings": ["This face's ending names its highest atoms, or an ionic crystal's highest cation, which needn't make up its whole outer plane."], "caution": "Some of these results are doubtful; see the notes after them.", "work_of_adhesion_J_per_m2": 0.77, "work_to_part_J_per_m2": 0.77, "work_to_part_before_sides_relax_J_per_m2": 1.06, "work_to_part_by_PET_MAD_J_per_m2": 0.47, "given_back_as_sides_relax_J_per_m2": {"film": 0.19, "ceramic": 0.11}, "contact_angle_degrees": 71, "metal_surface_energy_J_per_m2": 0.58, "ceramic_surface_energy_mean_of_both_faces_J_per_m2": 1.51, "first_layer_above_highest_ceramic_atom_angstrom": 2.52, "first_layer_to_nearest_ceramic_atom": {"Zn–Sr": {"least_angstrom": 4.37, "mean_angstrom": 4.74, "film_atoms": 12, "film_atoms_near_the_least": 5, "near_means_within_angstrom": 0.35}, "Zn–O": {"least_angstrom": 2.13, "mean_angstrom": 2.85, "film_atoms": 12, "film_atoms_near_the_least": 4, "near_means_within_angstrom": 0.35}, "Zn–V": {"least_angstrom": 2.85, "mean_angstrom": 3.1, "film_atoms": 12, "film_atoms_near_the_least": 10, "near_means_within_angstrom": 0.35}}, "in_the_top_angstrom_of_a_cell_of_the_bare_face": "2 O and 1 V", "area_angstrom2": 72.9, "film_principal_strains": [0.0314, -0.0076], "angle_as_laid_between_film_shortest_in_plane_bond_and_face_shortest_repeat_degrees": 14.0, "k_mesh": [5, 2, 1], "crystals": ["SrVO₃ is indexed in Pm-3m, with a = 3.818 Å, as DFT relaxed it. It started from the Crystallography Open Database's entry 1512117, which PET-MAD relaxed first."], "structure_relaxed_by_PET_MAD": {"cell_angstrom": [[3.818, 3.818, 0.0], [-11.453, 7.636, 0.0], [0.0, 0.0, 30.42]], "elements": ["Sr", "Sr", "Sr", "Sr", "Sr", "O", "O", "O", "O", "O", "V", "V", "V", "V", "V", "O", "O", "O", "O", "O", "O", "O", "O", "O", "O", "Sr", "Sr", "Sr", "Sr", "Sr", "O", "O", "O", "O", "O", "V", "V", "V", "V", "V", "O", "O", "O", "O", "O", "O", "O", "O", "O", "O", "Sr", "Sr", "Sr", "Sr", "Sr", "O", "O", "O", "O", "O", "V", "V", "V", "V", "V", "O", "O", "O", "O", "O", "O", "O", "O", "O", "O", "Zn", "Zn", "Zn", "Zn", "Zn", "Zn", "Zn", "Zn", "Zn", "Zn", "Zn", "Zn", "Zn", "Zn", "Zn", "Zn", "Zn", "Zn", "Zn", "Zn", "Zn", "Zn", "Zn", "Zn", "Zn", "Zn", "Zn", "Zn", "Zn", "Zn", "Zn", "Zn", "Zn", "Zn", "Zn", "Zn", "Zn", "Zn", "Zn", "Zn", "Zn", "Zn", "Zn", "Zn", "Zn", "Zn", "Zn", "Zn"], "positions_angstrom": [[-7.636, 7.636, 5.658], [-3.818, 3.818, 5.658], [-3.818, 7.636, 5.658], [0.0, 0.0, 5.658], [0.0, 3.818, 5.658], [-5.726, 9.545, 5.5], [-1.909, 5.727, 5.5], [-5.726, 5.727, 5.5], [1.909, 1.909, 5.5], [-1.909, 1.909, 5.5], [-5.726, 9.545, 7.398], [-1.908, 5.727, 7.398], [-5.726, 5.727, 7.398], [-9.544, 9.545, 7.398], [-1.908, 1.909, 7.398], [-7.636, 9.545, 7.411], [-3.818, 5.727, 7.411], [-7.636, 5.727, 7.411], [0.0, 1.909, 7.411], [0.0, 5.727, 7.411], [-5.726, 7.636, 7.411], [-1.908, 3.818, 7.411], [-5.726, 3.818, 7.411], [-9.544, 7.636, 7.411], [1.909, 3.818, 7.411], [-7.636, 7.636, 9.326], [-3.818, 3.818, 9.326], [-3.818, 7.636, 9.326], [0.0, 0.0, 9.326], [0.0, 3.818, 9.326], [-5.727, 9.545, 9.326], [-1.909, 5.727, 9.326], [-5.727, 5.727, 9.326], [1.909, 1.909, 9.326], [-1.909, 1.909, 9.326], [-5.728, 9.545, 11.24], [-1.908, 5.725, 11.244], [-5.73, 5.729, 11.245], [1.908, 1.909, 11.252], [-1.91, 1.91, 11.245], [-7.635, 9.546, 11.251], [-3.817, 5.727, 11.25], [-7.64, 5.729, 11.234], [-0.001, 1.909, 11.253], [0.004, 5.726, 11.234], [-5.728, 7.641, 11.234], [-1.907, 3.815, 11.234], [-5.726, 3.818, 11.25], [-9.545, 7.636, 11.25], [1.909, 3.82, 11.253], [-7.633, 7.632, 13.223], [-3.803, 3.802, 13.196], [-3.839, 7.656, 13.193], [-11.461, 7.64, 13.188], [-0.013, 3.828, 13.223], [-5.716, 9.537, 13.183], [-1.876, 5.696, 13.151], [-5.752, 5.755, 13.145], [1.909, 1.909, 13.172], [-1.921, 1.923, 13.184], [-5.788, 9.6, 15.026], [-1.958, 5.773, 15.007], [-5.703, 5.7, 14.998], [-9.564, 9.554, 15.018], [-1.874, 1.866, 15.04], [-7.628, 9.555, 15.072], [-3.814, 5.73, 15.0], [-7.619, 5.716, 15.122], [-0.001, 1.905, 15.075], [-0.002, 5.749, 15.133], [-5.711, 7.629, 15.121], [-1.927, 3.827, 15.135], [-5.725, 3.816, 15.0], [-9.554, 7.631, 15.074], [1.914, 3.822, 15.076], [-6.653, 12.367, 17.774], [-4.11, 11.745, 18.007], [-8.547, 10.471, 17.763], [-6.012, 9.828, 18.056], [-3.6, 9.289, 17.235], [-1.09, 8.728, 17.656], [1.708, 7.864, 17.233], [-1.649, 11.238, 17.233], [-2.844, 6.664, 17.744], [-0.23, 5.929, 17.231], [-9.224, 13.039, 17.991], [-7.292, 14.926, 17.98], [-8.141, 11.958, 20.203], [-5.571, 11.302, 20.25], [-6.223, 13.859, 20.26], [-7.486, 9.388, 20.251], [-4.907, 8.722, 20.257], [-2.367, 8.105, 20.092], [0.179, 7.455, 19.5], [-2.984, 10.617, 20.199], [-0.47, 10.001, 20.094], [-1.775, 5.593, 20.267], [-10.717, 12.639, 20.247], [-8.821, 14.535, 20.245], [-6.648, 12.369, 22.55], [-4.103, 11.733, 22.55], [-8.557, 10.46, 22.55], [-6.012, 9.824, 22.55], [-3.467, 9.187, 22.55], [-0.921, 8.551, 22.55], [1.624, 7.915, 22.55], [-1.558, 11.096, 22.55], [-2.83, 6.642, 22.55], [-0.285, 6.006, 22.55], [-9.193, 13.005, 22.55], [-7.284, 14.914, 22.55], [-8.133, 11.945, 24.92], [-5.588, 11.308, 24.92], [-6.224, 13.854, 24.92], [-7.496, 9.4, 24.92], [-4.951, 8.763, 24.92], [-2.406, 8.127, 24.92], [0.139, 7.491, 24.92], [-3.042, 10.672, 24.92], [-0.497, 10.036, 24.92], [-1.77, 5.582, 24.92], [-10.678, 12.581, 24.92], [-8.769, 14.49, 24.92]]}, "structure_relaxed_by_DFT": {"cell_angstrom": [[3.818, 3.818, 0.0], [-11.453, 7.636, 0.0], [0.0, 0.0, 30.42]], "elements": ["Sr", "Sr", "Sr", "Sr", "Sr", "O", "O", "O", "O", "O", "V", "V", "V", "V", "V", "O", "O", "O", "O", "O", "O", "O", "O", "O", "O", "Sr", "Sr", "Sr", "Sr", "Sr", "O", "O", "O", "O", "O", "V", "V", "V", "V", "V", "O", "O", "O", "O", "O", "O", "O", "O", "O", "O", "Sr", "Sr", "Sr", "Sr", "Sr", "O", "O", "O", "O", "O", "V", "V", "V", "V", "V", "O", "O", "O", "O", "O", "O", "O", "O", "O", "O", "Zn", "Zn", "Zn", "Zn", "Zn", "Zn", "Zn", "Zn", "Zn", "Zn", "Zn", "Zn", "Zn", "Zn", "Zn", "Zn", "Zn", "Zn", "Zn", "Zn", "Zn", "Zn", "Zn", "Zn", "Zn", "Zn", "Zn", "Zn", "Zn", "Zn", "Zn", "Zn", "Zn", "Zn", "Zn", "Zn", "Zn", "Zn", "Zn", "Zn", "Zn", "Zn", "Zn", "Zn", "Zn", "Zn", "Zn", "Zn"], "positions_angstrom": [[-7.636, 7.636, 5.658], [-3.818, 3.818, 5.658], [-3.818, 7.636, 5.658], [0.0, 0.0, 5.658], [0.0, 3.818, 5.658], [-5.726, 9.545, 5.5], [-1.909, 5.727, 5.5], [-5.726, 5.727, 5.5], [1.909, 1.909, 5.5], [-1.909, 1.909, 5.5], [-5.726, 9.545, 7.398], [-1.908, 5.727, 7.398], [-5.726, 5.727, 7.398], [-9.544, 9.545, 7.398], [-1.908, 1.909, 7.398], [-7.636, 9.545, 7.411], [-3.818, 5.727, 7.411], [-7.636, 5.727, 7.411], [0.0, 1.909, 7.411], [0.0, 5.727, 7.411], [-5.726, 7.636, 7.411], [-1.908, 3.818, 7.411], [-5.726, 3.818, 7.411], [-9.544, 7.636, 7.411], [1.909, 3.818, 7.411], [-7.636, 7.636, 9.326], [-3.818, 3.818, 9.326], [-3.818, 7.636, 9.326], [0.0, 0.0, 9.326], [0.0, 3.818, 9.326], [-5.727, 9.545, 9.326], [-1.909, 5.727, 9.326], [-5.727, 5.727, 9.326], [1.909, 1.909, 9.326], [-1.909, 1.909, 9.326], [-5.724, 9.541, 11.224], [-1.906, 5.723, 11.225], [-5.728, 5.728, 11.225], [1.91, 1.908, 11.249], [-1.91, 1.91, 11.223], [-7.633, 9.543, 11.25], [-3.817, 5.725, 11.249], [-7.639, 5.726, 11.227], [-0.003, 1.908, 11.251], [0.004, 5.724, 11.225], [-5.727, 7.638, 11.226], [-1.908, 3.813, 11.224], [-5.726, 3.816, 11.248], [-9.544, 7.632, 11.251], [1.908, 3.82, 11.251], [-7.634, 7.633, 13.209], [-3.798, 3.798, 13.177], [-3.833, 7.65, 13.175], [-11.454, 7.634, 13.176], [-0.003, 3.818, 13.209], [-5.706, 9.52, 13.165], [-1.874, 5.691, 13.13], [-5.754, 5.753, 13.128], [1.91, 1.908, 13.152], [-1.931, 1.931, 13.167], [-5.778, 9.594, 14.999], [-1.946, 5.762, 14.956], [-5.692, 5.692, 14.953], [-9.549, 9.544, 14.998], [-1.862, 1.856, 15.004], [-7.623, 9.544, 15.039], [-3.812, 5.721, 14.955], [-7.615, 5.702, 15.122], [-0.008, 1.905, 15.04], [-0.015, 5.744, 15.13], [-5.703, 7.612, 15.12], [-1.93, 3.83, 15.129], [-5.722, 3.811, 14.955], [-9.546, 7.623, 15.036], [1.91, 3.825, 15.037], [-6.662, 12.385, 17.835], [-4.112, 11.745, 17.896], [-8.575, 10.477, 17.828], [-6.026, 9.832, 17.974], [-3.57, 9.255, 17.233], [-0.999, 8.634, 17.699], [1.649, 7.87, 17.237], [-1.623, 11.2, 17.235], [-2.857, 6.666, 17.789], [-0.239, 5.984, 17.238], [-9.231, 13.049, 17.96], [-7.308, 14.942, 17.927], [-8.143, 11.959, 20.167], [-5.56, 11.292, 20.164], [-6.222, 13.86, 20.209], [-7.478, 9.377, 20.167], [-4.91, 8.726, 20.183], [-2.39, 8.117, 20.078], [0.155, 7.484, 19.782], [-2.99, 10.627, 20.129], [-0.482, 10.024, 20.081], [-1.778, 5.595, 20.19], [-10.72, 12.62, 20.18], [-8.8, 14.538, 20.18], [-6.649, 12.376, 22.458], [-4.104, 11.74, 22.458], [-8.558, 10.467, 22.458], [-6.013, 9.831, 22.458], [-3.468, 9.194, 22.458], [-0.923, 8.558, 22.458], [1.623, 7.922, 22.458], [-1.559, 11.103, 22.458], [-2.832, 6.649, 22.458], [-0.286, 6.013, 22.458], [-9.195, 13.012, 22.458], [-7.286, 14.921, 22.458], [-8.134, 11.952, 24.828], [-5.589, 11.316, 24.828], [-6.225, 13.861, 24.828], [-7.498, 9.407, 24.828], [-4.952, 8.77, 24.828], [-2.407, 8.134, 24.828], [0.138, 7.498, 24.828], [-3.044, 10.679, 24.828], [-0.498, 10.043, 24.828], [-1.771, 5.589, 24.828], [-10.679, 12.588, 24.828], [-8.77, 14.497, 24.828]]}, "notes_on_the_results": {"known_limit": "There is no Hubbard U, and no spin unless the metal is a magnet, so the oxide's metal ions at the cut face may be poorly described. "}, "run_times": ["search of a film's placings with PET-MAD (123 atoms): 173 s on 16 vCPUs (AMD EPYC).", "r²SCAN+rVV10 relaxation of a slab, 5 runs (48 to 123 atoms): 65 to 353 s each on 16 vCPUs (AMD EPYC)."]}